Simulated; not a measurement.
{"formula": "ScNb5", "space_group": "Cmmm", "property": "plasma frequency and Fermi velocity", "method": {"name": "r²SCAN", "program": "The DFT code and BoltzTraP2 26.3.1", "known_error": "In our tests on 28 metals, its plasma frequencies missed the measured ones by 13% in the median and were mostly too high, most of all in the magnets Fe and FeSn, at 1.7 and 2.6 times the measured."}, "notes": ["BoltzTraP2 interpolated the bands from 2138 irreducible k-points. The sums over the Fermi surface are at 300 K, without spin–orbit coupling. The plasma frequency is Drude's, unscreened. All electrons are taken to have one mean free path λ, which isn't calculated. Correlations that make electrons heavier are left out."], "values": {"plasma_frequency_eV": 5.18, "rms_fermi_velocity_1e5_m_per_s": 3.94, "resistivity_times_mean_free_path_1e-16_ohm_m2": 7.86, "lowest_plasma_frequency_eV": 4.62, "highest_plasma_frequency_eV": 5.86, "resistivity_times_mean_free_path_along_best_axis_1e-16_ohm_m2": 6.04, "resistivity_times_mean_free_path_along_worst_axis_1e-16_ohm_m2": 9.86}, "structure": {"cell": {"a": 4.882, "b": 13.826, "c": 3.341}, "sites": [["Sc", "2a", 0, 0, 0], ["Nb", "2c", 0.5, 0, 0.5], ["Nb", "4i", 0, 0.3356, 0], ["Nb", "4j", 0, 0.1798, 0.5]], "relaxed_in": "r²SCAN", "starting_structure": "a calculated one from the Alexandria database"}, "ground_state": {"method": "r²SCAN", "program": "dft", "energy_above_hull_meV_per_atom": 104, "magnetic_order": "none"}, "notes_on_the_results": {"notes": ["The plasma frequency is 5.86 eV along c, 4.98 along a and 4.62 along b, with a root mean square of 5.18. On their own k-mesh, these sums have 1.24 states per eV and atom at the Fermi level.", "The resistivity times λ is 6.04 × 10⁻¹⁶ Ω m² along c, 8.72 along a and 9.86 along b, with a harmonic mean of 7.86."]}, "run_times": {"this_property": ["r²SCAN single point with band energies (6 atoms, 384 k-points, bands at 126 k-points): 11 s on 4 vCPUs (AMD EPYC).", "r²SCAN single point with band energies, 7 runs (6 atoms, 384 k-points): from 7 s (bands at 312 k-points) to 12 s (bands at 792 k-points) on 16 vCPUs (AMD EPYC), summing to 62 s.", "BoltzTraP2, band interpolation and Boltzmann transport, 4 runs (6 atoms, 8 bands): from 5 s (126 irreducible k-points) to 25 s (2,138 irreducible k-points) on 4 vCPUs (Intel Xeon), summing to 44 s.", "Together these used 20 vCPU-minutes."]}}